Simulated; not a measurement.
{"formula": "Zr2Ta", "space_group": "Cm", "property": "Bader charges", "method": {"name": "r²SCAN, with Bader's analysis of the density", "program": "our DFT code", "known_error": "In our tests on over 100 crystals, our DFT code's and VASP's mean charges of an element differed by 0.01 e in the median, and by about 0.3 e at most, in perchlorates, where our DFT code's match a calculation with all the electrons."}, "notes": ["Sites are numbered by element in the order of the structure's list, and are given only where an element's atoms differ by 0.05 e or more.", "A Bader charge is not an oxidation state: in a salt it's usually smaller, and in an alloy it also counts how the atoms share the space.", "Our own script averages the atoms' charges, and gives any maximum of the density on a bond between two like atoms of a non-metal or metalloid to those atoms.", "Electrons between the atoms, as in an electride, count as an atom's unless the density has a maximum there.", "The values leave out spin–orbit coupling."], "structure": {"cell": {"a": 11.021, "b": 3.485, "c": 7.099, "beta": 109.07}, "sites": [["Zr", "2a", 0, 0, 0], ["Zr", "2a", 0.0013, 0, 0.5295], ["Zr", "2a", 0.3084, 0, 0.6932], ["Zr", "2a", 0.6717, 0, 0.3308], ["Ta", "2a", 0.343, 0, 0.1813], ["Ta", "2a", 0.6863, 0, 0.9048]], "relaxed_in": "r²SCAN", "starting_structure": "a calculated one from the Alexandria database"}, "values": {"mean_charges_e": {"Zr": 0.52, "Ta": -1.03}, "charges_of_unlike_sites_e": {"Zr1": 0.57, "Zr2": 0.65, "Zr3": 0.3, "Zr4": 0.55, "Ta1": -0.98, "Ta2": -1.09}, "mean_basin_volumes_Å3": {"Zr": 19.5, "Ta": 25.3}}, "ground_state": {"method": "r²SCAN", "program": "our DFT code", "energy_above_hull_meV_per_atom": 137, "magnetic_order": "none"}, "run_times": {"this_property": ["Our DFT code, r²SCAN single point with Bader charges (6 atoms, 800 k-points): 2.0 min on 4 vCPUs (Intel Xeon)."]}}